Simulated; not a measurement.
{"formula": "Y8Si3PTe3", "space_group": "R-3m", "property": "orbital make-up of the electronic states", "method": {"name": "r²SCAN+rVV10, with Löwdin's projections of the states", "program": "our DFT code", "known_error": "In our tests on 61 crystals, our DFT code and VASP agreed within 0.05 eV on a centre and 1 point on a share nine times in ten, but another choice of orbitals often changes a share by 10 to 60% of itself, and typically moves a centre by 0.1 eV, or by 0.3 for an early metal's d and 0.7 for a metal's p."}, "notes": ["Our DFT code projects the states on free atoms' orbitals, made orthogonal by Löwdin's method, and our own script averages over energy, so counts and shares are approximate.", "A shell's centre is the mean energy of the middle 80% of its filled states, over all its element's atoms, and its marks are the means around their 10% and 90% points. Its count includes its share of the bonds, so a formally empty shell has one too.", "Energies are from the Fermi level, and states are counted down to −17 eV. A shell may have gaps between its marks, so its centre is a mean and needn't be a level. Weight in a distant band can pull a mark far out, and the centre too.", "Densities of states are of both spins, and are converged to about 5%, except beside narrow peaks and in dips. Those at the Fermi level are averaged over about 0.1 eV, so beside a steep edge they take in its tail.", "The rest of the states lies in shells that aren't named, such as most elements' outer s, or in no orbital, as between the atoms. Most metals' empty p shells aren't projected on, so their neighbours' counts and shares take in part of that weight.", "The d shell of Y is wide enough to take in part of the neighbours' states, so its weight in the filled states and at the Fermi level can be too high.", "These states are calculated without spin–orbit coupling, which would split Te 5p."], "structure": {"cell": {"a": 8.336, "c": 20.939}, "sites": [["Y", "6c", 0, 0, 0.2398], ["Y", "18h", 0.1676, 0.8324, 0.5731], ["Si", "9d", 0.5, 0, 0.5], ["P", "3b", 0, 0, 0.5], ["Te", "9e", 0.5, 0, 0]], "relaxed_in": "r²SCAN+rVV10", "starting_structure": "a calculated one from the Alexandria database"}, "values": {"filled_shells": {"Y 4d": {"electrons_per_atom": 2.0, "centre_eV": null, "lower_mark_eV": null, "upper_mark_eV": -0.4}, "Si 3p": {"electrons_per_atom": 3.3, "centre_eV": -1.68, "lower_mark_eV": -3.1, "upper_mark_eV": -1.0}, "P 3p": {"electrons_per_atom": 4.0, "centre_eV": -2.95, "lower_mark_eV": -4.0, "upper_mark_eV": -2.1}, "Te 5s": {"electrons_per_atom": 1.6, "centre_eV": -12.14, "lower_mark_eV": -12.4, "upper_mark_eV": -11.6}, "Te 5p": {"electrons_per_atom": 4.5, "centre_eV": -3.79, "lower_mark_eV": -4.8, "upper_mark_eV": -2.4}}, "states_at_the_fermi_level_per_eV_per_atom": 0.36, "mean_states_per_eV_per_atom_in_ranges_from_the_fermi_level": {"−1.5 to 0 eV": 0.51, "−0.3 to 0 eV": 0.5, "0 to 0.3 eV": 0.37, "0 to 1.5 eV": 0.45}, "shares_at_the_fermi_level_percent": {"Y 4d": 80, "Si 3p": 7, "Te 5p": 4, "P 3p": 1, "the rest": 9}, "states_at_the_fermi_level_per_eV_per_atom_of_its_element": {"Y 4d": 0.53, "Si 3p": 0.12, "P 3p": 0.03, "Te 5s": 0.002, "Te 5p": 0.067}}, "ground_state": {"method": "r²SCAN+rVV10", "program": "our DFT code", "energy_above_hull_meV_per_atom": 93, "magnetic_order": "none"}, "notes_on_the_results": {"notes": ["Part of Y 4d lies far down, among the s bands, which pull its lower mark down to −7.2 eV, and can pull its centre too, which comes out at −2.50 eV, so neither is given as a value.", "Within 1.5 eV of the Fermi level the density of states, per eV and atom and averaged over about 0.1 eV, is highest (1.21) at −1.40 eV. It stays above half of that from −1.88 to −1.12 eV, which reaches beyond those 1.5 eV. Within 1.5 eV of the Fermi level it is lowest (0.11) at −0.55 eV."]}, "run_times": {"this_property": ["Our DFT code, r²SCAN+rVV10 single point with density of states (15 atoms, 5×5×5 k-mesh, 10×10×10 k-mesh for the density of states): 83 s on 16 vCPUs (Intel Xeon)."]}}